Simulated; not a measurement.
{"formula": "La11V12O36", "space_group": "P1", "property": "spontaneous polarisation and its reversal", "method": {"name": "r²SCAN+U (U = 1 eV on V), with a search for a non-polar structure from which the Berry phase could be followed, at 0 K", "program": "The DFT code, with our own scripts for that search", "known_error": "The error of these figures isn't known, since our tests against measurement counted no such run."}, "notes": ["References were sought only in the cell of the crystal's magnetic order. An antipolar order that needs a larger cell wasn't tried, and could lie far lower, even below the crystal.", "The search can miss a real ferroelectric, as in our tests it did NaNO₂, which reverses by turning its groups.", "The remaining notes are on the crystal's structure and ground state.", "In our tests on oxides, the gap in r²SCAN with a U missed measured ones by 0.5 eV on average, and was about as often too wide as too narrow.", "r²SCAN+U can choose the wrong magnetic order, or give one to a crystal that really has none."], "caution": "Some of these results are doubtful; see the notes after them.", "values": {"spontaneous_polarisation_μC_per_cm2": null, "switching_barrier_upper_bound_meV_per_atom": null, "polar_well_depth_upper_bound_meV_per_atom": null, "ideal_switching_field_upper_bound_MV_per_cm": null}, "structure": {"cell": {"a": 7.846, "b": 9.544, "c": 10.988, "alpha": 73.77, "beta": 90.43, "gamma": 65.93}, "sites": [["La", "1a", 0, 0, 0], ["La", "1a", 0.0145, 0.987, 0.5165], ["La", "1a", 0.1577, 0.6688, 0.336], ["La", "1a", 0.3232, 0.3419, 0.6681], ["La", "1a", 0.3514, 0.328, 0.1791], ["La", "1a", 0.4929, 0.9961, 0.0047], ["La", "1a", 0.51, 0.99, 0.5182], ["La", "1a", 0.6641, 0.6681, 0.3332], ["La", "1a", 0.6892, 0.6513, 0.8475], ["La", "1a", 0.8295, 0.335, 0.6707], ["La", "1a", 0.8472, 0.321, 0.1816], ["V", "1a", 0.0867, 0.3301, 0.4233], ["V", "1a", 0.0962, 0.3304, 0.9228], ["V", "1a", 0.256, 0.9945, 0.2599], ["V", "1a", 0.2573, 0.9824, 0.7596], ["V", "1a", 0.4183, 0.6624, 0.5973], ["V", "1a", 0.42, 0.6592, 0.0887], ["V", "1a", 0.5842, 0.3316, 0.9248], ["V", "1a", 0.5874, 0.3286, 0.4277], ["V", "1a", 0.7536, 0.995, 0.2596], ["V", "1a", 0.7589, 0.9898, 0.7623], ["V", "1a", 0.9204, 0.6632, 0.5955], ["V", "1a", 0.9279, 0.6648, 0.0838], ["O", "1a", -0.0096, 1.0157, 0.2841], ["O", "1a", -0.0062, 0.5032, 0.7649], ["O", "1a", 0.1699, 0.1374, 0.0802], ["O", "1a", 0.1848, 0.6444, 0.5674], ["O", "1a", 0.1952, 0.1858, 0.3177], ["O", "1a", 0.1955, 0.6153, 0.1139], ["O", "1a", 0.1954, 0.1792, 0.8187], ["O", "1a", 0.2173, 0.1394, 0.5853], ["O", "1a", 0.2997, 0.8679, 0.9396], ["O", "1a", 0.3138, 0.8224, 0.6941], ["O", "1a", 0.307, 0.3794, 0.4168], ["O", "1a", 0.3236, 0.8033, 0.1999], ["O", "1a", 0.3271, 0.3271, 0.9432], ["O", "1a", 0.3359, 0.8526, 0.4391], ["O", "1a", 0.5182, 0.4656, 0.7455], ["O", "1a", 0.5201, 0.9722, 0.2356], ["O", "1a", 0.5281, 0.9492, 0.7743], ["O", "1a", 0.5433, 0.5142, 0.4899], ["O", "1a", 0.5404, 0.5081, 0.9932], ["O", "1a", 0.5535, 0.4679, 0.2502], ["O", "1a", 0.6225, 0.1874, 0.6056], ["O", "1a", 0.6265, 0.1469, 0.3626], ["O", "1a", 0.6522, 0.7025, 0.0847], ["O", "1a", 0.6605, 0.1349, 0.8689], ["O", "1a", 0.6553, 0.6827, 0.6154], ["O", "1a", 0.6684, 0.185, 0.1045], ["O", "1a", 0.8375, 0.8064, 0.4151], ["O", "1a", 0.8407, 0.858, 0.6487], ["O", "1a", 0.8563, 0.3085, 0.9092], ["O", "1a", 0.8687, 0.2772, 0.4351], ["O", "1a", 0.8703, 0.8027, 0.9258], ["O", "1a", 0.8814, 0.8416, 0.1567], ["O", "1a", 0.9596, 0.5215, 0.2591], ["O", "1a", 0.9797, 0.472, 0.0271], ["O", "1a", 0.9816, 0.04, 0.7484], ["O", "1a", 0.978, 0.4787, 0.5245]], "relaxed_in": "r²SCAN+U (U = 1 eV on V)", "starting_structure": "a calculated one from the Materials Project"}, "ground_state": {"method": "r²SCAN+U", "program": "dft", "energy_above_hull_meV_per_atom": 12, "magnetic_order": "antiferromagnetic"}, "notes_on_the_results": {"notes": ["Those differ slightly, which adds to the error of any difference between the runs, and can by itself fail a check.", "This run failed a check, so its figures are only in these notes, as calculated, and aren't given as values. The non-polar structure that was found is so distant that, without a firm path to it, it says little of the polar well.", "No polarisation or barrier is given. The reference is a non-polar structure halfway to the reversed crystal, but the electrons' state and its Berry phase couldn't be followed smoothly to it. Each atom is taken straight to a nearby place of its kind in the reversed copy, so routes on which a group turns far, and most on which layers slide, aren't tried.", "Relaxed with its symmetry held, the reference has space group P-1, and came out 49.7 meV per atom above the crystal.", "With its own axes and origin, it has a = 7.911 Å, b = 9.514 Å, c = 10.996 Å, alpha = 75.06°, beta = 89.68° and gamma = 65.62°, with La at 1a (0, 0, 0), La at 2i (0.087, 0.8355, 0.4143), La at 2i (0.2406, 0.5212, 0.749), La at 2i (0.25, 0.4913, 0.2517), La at 2i (0.413, 0.166, 0.5785), La at 2i (0.4133, 0.1676, 0.083), V at 1c (0, 0.5, 0), V at 1e (0.5, 0.5, 0), V at 1g (0, 0.5, 0.5), V at 1h (0.5, 0.5, 0.5), V at 2i (0.1642, 0.1618, 0.3277), V at 2i (0.1727, 0.1799, 0.8233), V at 2i (0.3316, 0.8361, 0.6715), V at 2i (0.3513, 0.8242, 0.179), O at 2i (0.0824, 0.3532, 0.1776), O at 2i (0.0895, 0.812, 0.6468), O at 2i (0.0994, 0.3691, 0.6736), O at 2i (0.1057, 0.7806, 0.1868), O at 2i (0.1306, 0.3241, 0.927), O at 2i (0.138, 0.313, 0.4348), O at 2i (0.206, 0.0043, 0.2221), O at 2i (0.2091, 0.0342, 0.7192), O at 2i (0.2317, 0.5476, 0.4932), O at 2i (0.2584, 0.5112, 0.0091), O at 2i (0.2631, 0.9746, 0.4858), O at 2i (0.2986, 0.9799, 0.9913), O at 2i (0.4261, 0.1339, 0.3178), O at 2i (0.4257, 0.678, 0.8389), O at 2i (0.4311, 0.1426, 0.8148), O at 2i (0.4331, 0.6873, 0.345), O at 2i (0.4583, 0.6505, 0.1074) and O at 2i (0.4631, 0.6493, 0.6021).", "This reference did relax, but we give no depth for the polar well where a calculation on its route failed or is in doubt.", "The search found only far references, which take a large shear, or a shift of over 1.2 Å for some atom or 0.56 Å as a root mean square. A real crystal may well not switch by so long a route.", "With a U this crystal's electrons have several states, which weren't searched again in the reference. That could therefore lie lower, so its energy, the well's depth and the field aren't given as values. Where a reference slides back into the crystal, it is relaxed again from a symmetric filling of the orbitals, which can leave it tens of meV per atom too high."]}, "run_times": {"this_property": ["r²SCAN+U relaxation (118 atoms, 18 k-points, spin-polarised, 15 steps): 33 min on 16 vCPUs (AMD EPYC).", "r²SCAN+U single point (118 atoms, 36 k-points, spin-polarised): 10 min on 16 vCPUs (AMD EPYC).", "r²SCAN+U single point with band energies (118 atoms, 36 k-points, bands at 81 k-points, spin-polarised): 25 min on 16 vCPUs (AMD EPYC).", "r²SCAN+U single point with band energies (118 atoms, 36 k-points, bands at 53 k-points, spin-polarised): 12 min on 32 vCPUs (AMD EPYC).", "r²SCAN+U single point with Berry-phase polarisation, 12 runs (118 atoms, 24 k-points, spin-polarised): 20 to 57 min each on 32 vCPUs, summing to 8.1 h.", "r²SCAN+U single point with Berry-phase polarisation, 6 runs (118 atoms, 24 k-points, spin-polarised): 5.5 to 8.6 min each on 16 vCPUs (AMD EPYC), summing to 41 min.", "Together these used 296 vCPU-hours."]}}